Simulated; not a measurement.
{"formula": "Rh4AsP", "space_group": "P4/mmm", "property": "plasma frequency and Fermi velocity", "method": {"name": "r²SCAN", "program": "The DFT code and BoltzTraP2 26.3.1", "known_error": "In our tests on 28 metals, its plasma frequencies missed the measured ones by 13% in the median and were mostly too high, most of all in the magnets Fe and FeSn, at 1.7 and 2.6 times the measured."}, "notes": ["BoltzTraP2 interpolated the bands from 224 irreducible k-points. The sums over the Fermi surface are at 300 K, without spin–orbit coupling. The plasma frequency is Drude's, unscreened. All electrons are taken to have one mean free path λ, which isn't calculated. Correlations that make electrons heavier are left out."], "values": {"plasma_frequency_eV": 6.38, "rms_fermi_velocity_1e5_m_per_s": 8.46, "resistivity_times_mean_free_path_1e-16_ohm_m2": 10.4, "lowest_plasma_frequency_eV": 6.08, "highest_plasma_frequency_eV": 6.53, "resistivity_times_mean_free_path_along_best_axis_1e-16_ohm_m2": 9.89, "resistivity_times_mean_free_path_along_worst_axis_1e-16_ohm_m2": 11.5}, "structure": {"cell": {"a": 3.954, "c": 5.62}, "sites": [["Rh", "4i", 0, 0.5, 0.2584], ["As", "1a", 0, 0, 0], ["P", "1d", 0.5, 0.5, 0.5]], "relaxed_in": "r²SCAN", "starting_structure": "a calculated one from the Open Quantum Materials Database"}, "ground_state": {"method": "r²SCAN", "program": "dft", "energy_above_hull_meV_per_atom": 11, "magnetic_order": "none"}, "notes_on_the_results": {"notes": ["The plasma frequency is 6.53 eV in the ab plane and 6.08 along c, with a root mean square of 6.38. On their own k-mesh, these sums have 0.32 states per eV and atom at the Fermi level.", "The resistivity times λ is 9.89 × 10⁻¹⁶ Ω m² in the ab plane and 11.5 along c, with a harmonic mean of 10.4."]}, "run_times": {"this_property": ["r²SCAN single point with band energies, 3 runs (6 atoms, 490 k-points): from 10 s (bands at 90 k-points) to 21 s (bands at 320 k-points) on 4 vCPUs (AMD EPYC), summing to 42 s.", "BoltzTraP2, band interpolation and Boltzmann transport, 2 runs (6 atoms, 5 bands): 10 s (90 irreducible k-points) and 10 s (224 irreducible k-points) on 4 vCPUs (AMD EPYC).", "Together these used 4.1 vCPU-minutes."]}}